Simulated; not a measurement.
{"formula": "La2Pd6Sb", "space_group": "C2/m", "property": "orbital make-up of the electronic states", "method": {"name": "r²SCAN, with Löwdin's projections of the states", "program": "our DFT code", "known_error": "In our tests on 61 crystals, our DFT code and VASP agreed within 0.05 eV on a centre and 1 point on a share nine times in ten, but another choice of orbitals often changes a share by 10 to 60% of itself, and typically moves a centre by 0.1 eV, or by 0.3 for an early metal's d and 0.7 for a metal's p."}, "notes": ["Our DFT code projects the states on free atoms' orbitals, made orthogonal by Löwdin's method, and our own script averages over energy, so counts and shares are approximate.", "A shell's centre is the mean energy of the middle 80% of its filled states, over all its element's atoms, and its marks are the means around their 10% and 90% points. Its count includes its share of the bonds, so a formally empty shell has one too.", "Energies are from the Fermi level, and states are counted down to −12 eV, or −17 for La 5d, Sb 5s and Sb 5p. A shell may have gaps between its marks, so its centre is a mean and needn't be a level. Weight in a distant band can pull a mark far out, and the centre too.", "Densities of states are of both spins, and are converged to about 5%, except beside narrow peaks and in dips. Those at the Fermi level are averaged over about 0.1 eV, so beside a steep edge they take in its tail.", "The rest of the states lies in shells that aren't named, such as most elements' outer s, or in no orbital, as between the atoms. Most metals' empty p shells aren't projected on, so their neighbours' counts and shares take in part of that weight.", "The d shell of La is wide enough to take in part of the neighbours' states, so its weight in the filled states and at the Fermi level can be too high.", "The f shell of La is empty in the free atom, so its count is mixed in from other states, and its weight in the filled states and at the Fermi level depends much on the projection.", "These states are calculated without spin–orbit coupling, which would split Sb 5p."], "values": {"filled_shells": {"La 5d": {"electrons_per_atom": 2.0, "centre_eV": -2.8, "lower_mark_eV": -5.2, "upper_mark_eV": -0.5}, "La 4f": {"electrons_per_atom": 0.2, "centre_eV": -2.29, "lower_mark_eV": -4.2, "upper_mark_eV": -0.4}, "Pd 4d": {"electrons_per_atom": 9.3, "centre_eV": -2.96, "lower_mark_eV": -4.5, "upper_mark_eV": -1.4}, "Sb 5s": {"electrons_per_atom": 1.5, "centre_eV": -10.29, "lower_mark_eV": -10.7, "upper_mark_eV": -4.7}, "Sb 5p": {"electrons_per_atom": 3.4, "centre_eV": -3.81, "lower_mark_eV": -5.7, "upper_mark_eV": -0.4}}, "states_at_the_fermi_level_per_eV_per_atom": 0.75, "mean_states_per_eV_per_atom_in_ranges_from_the_fermi_level": {"−1.5 to 0 eV": 0.67, "−0.3 to 0 eV": 0.65, "0 to 0.3 eV": 0.41, "0 to 1.5 eV": 0.44}, "shares_at_the_fermi_level_percent": {"Pd 4d": 48, "Sb 5p": 17, "La 5d": 17, "La 4f": 3, "Sb 5s": 1, "the rest": 14}, "states_at_the_fermi_level_per_eV_per_atom_of_its_element": {"La 5d": 0.57, "La 4f": 0.085, "Pd 4d": 0.54, "Sb 5s": 0.044, "Sb 5p": 1.17}}, "structure": {"cell": {"a": 10.005, "b": 5.78, "c": 6.408, "beta": 103.15}, "sites": [["La", "4i", 0.3643, 0, 0.1833], ["Pd", "4i", 0.1215, 0, 0.6777], ["Pd", "8j", 0.1401, 0.2603, 0.3216], ["Sb", "2a", 0, 0, 0]], "relaxed_in": "r²SCAN", "starting_structure": "a calculated one from the Alexandria database"}, "ground_state": {"method": "r²SCAN", "program": "our DFT code", "energy_above_hull_meV_per_atom": 55, "magnetic_order": "none"}, "notes_on_the_results": {"notes": ["Within 1.5 eV of the Fermi level the density of states, per eV and atom and averaged over about 0.1 eV, is highest (1.40) at the lower end of that range. Within 1.5 eV of the Fermi level it is lowest (0.17) at +0.25 eV."]}, "run_times": {"this_property": ["Our DFT code, r²SCAN single point with density of states (9 atoms, 294 k-points, 1,859-point k-mesh for the density of states): 44 s on 16 vCPUs (AMD EPYC)."]}}